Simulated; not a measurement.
{"formula": "KNaNbBr6", "space_group": "P-31c", "property": "band gap", "method": {"name": "HSE06, without phonons or spin–orbit coupling", "program": "dft", "known_error": "In our one test on a magnet of a 4d or 5d metal HSE06's gap was about 2 eV wider than the measured one, and in 44 magnetic insulators of 3d metals it missed by 0.7 eV on average."}, "notes": ["The least direct gap is taken within one spin.", "An atomic sphere holds only a third to three quarters of a 4d or 5d ion's spin.", "The remaining notes are on the crystal's structure and ground state.", "r²SCAN+rVV10 can choose the wrong magnetic order, or give one to a crystal that really has none."], "caution": "The crystal's structure or ground state is in some doubt; see the notes after the results.", "values": {"band_gap_eV": 1.41, "gap_type": "indirect", "valence_top_at": "M", "conduction_bottom_at": "Γ", "least_direct_gap_eV": 1.46, "least_direct_gap_at": "M", "sizes_of_the_largest_moments_within_atomic_spheres_μB": {"Nb": 0.7}}, "structure": {"cell": {"a": 7.221, "c": 13.185}, "sites": [["K", "2b", 0, 0, 0], ["Na", "2c", "1/3", "2/3", 0.25], ["Nb", "2d", "2/3", "1/3", 0.25], ["Br", "12i", 0.0347, 0.3856, 0.6353]], "relaxed_in": "r²SCAN+rVV10", "starting_structure": "a calculated one from the Alexandria database"}, "ground_state": {"method": "r²SCAN+rVV10", "program": "dft", "energy_above_hull_meV_per_atom": 52, "band_gap_eV": 0.32, "magnetic_order": "ferromagnetic", "kind_of_order_is_decided_in_this_method": false}, "notes_on_the_results": {"notes": ["Both edges belong to the majority spin.", "The remaining notes are on the crystal's structure and ground state.", "The magnetic order is undecided, since the lowest states are too close to rank with confidence.", "A distortion to a lower symmetry strains the crystal by up to 0.4% and shifts atoms by up to 0.03 Å, which is averaged out in the structure that is given."]}, "run_times": {"this_property": ["HSE06 single point with band energies (18 atoms, 18 k-points, bands at 4 k-points, spin-polarised): 52 s on 32 vCPUs (Intel Xeon)."]}}